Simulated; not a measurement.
{"formula": "CsHgAsO4", "space_group": "P-1", "property": "electric field gradients and quadrupole couplings", "method": {"name": "r²SCAN", "program": "dft", "known_error": "These runs use's own PAW data, which differ from the ground state's."}, "notes": ["The gradients are for atoms at rest. Vzz is the tensor's principal value of largest size. A coupling is the size of eQVzz/h, for the isotope's tabulated quadrupole moment Q (Stone, IAEA, INDC(NDS)-0833, 2021). A site's number counts its element's sites in the structure's order.", "Spin–orbit coupling is left out, which can move the gradients at and beside Hg. In our tests it moved some heavy elements' by next to nothing, and Bi's in Bi₂Se₃ by over half.", "We haven't compared a gradient at Hg with measurement, so the known error doesn't cover it.", "The remaining notes are on the crystal's structure and ground state.", "The gap in r²SCAN is typically 20 to 30% too narrow, by our tests."], "caution": "Some of these results are doubtful; see the notes after them.", "structure": {"cell": {"a": 5.826, "b": 6.299, "c": 7.86, "alpha": 85.96, "beta": 73.93, "gamma": 86.19}, "sites": [["Cs", "2i", 0.1992, 0.25, 0.0689], ["Hg", "2i", 0.2664, 0.2052, 0.5474], ["As", "2i", 0.2754, 0.7075, 0.3288], ["O", "2i", 0.0541, 0.7323, 0.5256], ["O", "2i", 0.1539, 0.765, 0.1611], ["O", "2i", 0.4358, 0.4761, 0.3154], ["O", "2i", 0.4717, 0.906, 0.3271]], "relaxed_in": "r²SCAN", "starting_structure": "a guess, made by putting other elements into another crystal's structure, and relaxing or resizing it with learned potentials"}, "values": {"sites": {"Cs": {"Vzz_1e21_V_per_m2": -6.55, "asymmetry": 0.78, "isotope": "133Cs", "quadrupole_coupling_size_MHz": 0.543, "highest_NQR_line_MHz": 0.109}, "Hg": {"Vzz_1e21_V_per_m2": -44.8, "asymmetry": 0.48, "Vzz_axis": "towards a neighbouring O", "isotope": "201Hg", "quadrupole_coupling_size_MHz": 420, "highest_NQR_line_MHz": 218}, "As": {"Vzz_1e21_V_per_m2": -8.03, "asymmetry": 0.94, "isotope": "75As", "quadrupole_coupling_size_MHz": 60.4, "highest_NQR_line_MHz": 34.4}, "O1": {"Vzz_1e21_V_per_m2": -11.6, "asymmetry": 0.93, "isotope": "17O", "quadrupole_coupling_size_MHz": 7.15, "highest_NQR_line_MHz": 1.91}, "O2": {"Vzz_1e21_V_per_m2": 12.6, "asymmetry": 0.12, "isotope": "17O", "quadrupole_coupling_size_MHz": 7.81, "highest_NQR_line_MHz": 2.34}, "O3": {"Vzz_1e21_V_per_m2": 12.9, "asymmetry": 0.34, "isotope": "17O", "quadrupole_coupling_size_MHz": 7.96, "highest_NQR_line_MHz": 2.34}, "O4": {"Vzz_1e21_V_per_m2": 10.4, "asymmetry": 1.0, "isotope": "17O", "quadrupole_coupling_size_MHz": 6.43, "highest_NQR_line_MHz": 1.7}}}, "ground_state": {"method": "r²SCAN", "program": "dft", "energy_above_hull_meV_per_atom": 0, "magnetic_order": "none"}, "notes_on_the_results": {"notes": ["Where the asymmetry is near 1, Vzz's sign and axis say little."]}, "run_times": {"this_property": ["r²SCAN single point with electric field gradients (14 atoms, 144 k-points): 87 s on 4 vCPUs (Intel Xeon)."]}}